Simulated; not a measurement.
{"step": "H in the O vacancy → the vacancy + H on a nearby anion, in a cell of charge +1", "site": "a vacancy of O", "place": "4.7 Å into the amorphous Al₂O₃ from interface 2, the N face, (000-1), of Al₀.₂₅Ga₀.₇₅N under Al₂O₃", "stack": "Al₂O₃ on Al₀.₂₅Ga₀.₇₅N(0001)", "series": ["the step H in the O vacancy → the vacancy + H on a nearby anion, in a cell of charge +1, at the O vacancy of amorphous Al₂O₃ in a stack of Al₂O₃ on Al₀.₂₅Ga₀.₇₅N(0001), by its depth at interface 2, the N face, (000-1), of Al₀.₂₅Ga₀.₇₅N under Al₂O₃", "H in the O vacancy → the vacancy + H on a nearby anion, in a cell of charge +1, at the vacancy that O263 leaves in a stack of Al₂O₃ on Al₀.₂₅Ga₀.₇₅N(0001), and in stacks of the same bonding, by the channel's share of Al"], "model": "The clean cell has 285 atoms and is 11.5 × 11.5 Å in the plane. It repeats 13 Å of Al₀.₂₅Ga₀.₇₅N and 11 Å of amorphous Al₂O₃, with no vacuum. The cell is a periodic stack of 13 Å of Al₀.₂₅Ga₀.₇₅N(0001), at GaN's r²SCAN lattice in the plane, and 11 Å of amorphous Al₂O₃, of about 3.2 g/cm³. The alloy's Al atoms lie at random, while its band edges are those of an ordered crystal. The channel's two faces have 12 N–Al, 10 Ga–O, 4 Al–O, 3 N–H and 1 Ga–H bonds. The film has just enough oxygen to close every shell. The learned potentials NEP89 and PET-MAD melted the film and cooled it over about 110 ps, with restraints that kept the faces' chosen bonds, the layers and a small dipole, and hindered its crystallising. It was chosen from several such quenches for a clean gap and a weak field in the channel, in r²SCAN, as Al₂O₃ on GaN(0001), whose elements were then changed. r²SCAN made and undid 24 defects in it, to let it settle, and relaxed its atoms and its period. A real interface has many local structures, and this is only one model. The disorder of so small a cell leaves a built-in field of about 0.6 V/nm in the film, in HSE06, which shifts its levels with depth. The Al₂O₃ has partly ordered, following the crystal, with its O in five planes, so it is no true glass, though its band edges are taken as the glass's.", "method": "Plane-wave PAW DFT in our DFT code, with waves that fade out about a cutoff of 510 eV and end at 561, the one k-point (¼, ¼, ¼) and 0.01 eV of Gaussian smearing. A model of springs sketched routes for this step, with its possible partners and the sides from which they meet. A learned potential followed those, and proposed 4 routes. The meta-GGA r²SCAN took a single point at each one's top, and relaxed the ends of the lowest 2, with all atoms free in a fixed lattice. It ran a climbing-image nudged elastic band of five inner images on 1 of them. The screened hybrid HSE06 then relaxed that route's ends and band again. The values in the double range-separated hybrid HISS are single points on HSE06's structures. A charge's periodic images are removed by this study's own solution of Komsa and Pasquarello's model for layered dielectrics. A band edge is the bulk's in the same functional, lined up by the potential in its layer. Every functional's start, top and end were solved with a search for lower electronic states. This is one step at one site of one model, and another mechanism can be lower. The energies have no vibrations, tunnelling or temperature.", "known_errors": "Against 10 measured activation energies of H₂'s reaction with dangling bonds and of the H's loss, with zero-point terms, HSE06 was 0.35 eV off on average (16% of their size). That missed our marks, but beat predicting no change between like cases. The others' mean misses were: HISS 0.36 eV (17%), r²SCAN 0.39 eV (18%). At the Si and Ge of a channel, its barriers counted from H₂ in the gas were on average 0.33 eV too low (21%), and its energies to free an H atom 0.48 eV too high (18%). Some of the measured barriers count from H₂ dissolved in the oxide, which could move that first error by 0.1 eV (6%) either way. Those are all in Si, SiGe, SiC or SiO₂, and no other material's, passivant's or step's energy was checked. In 162 cases drawn at random, a wider search from another seed found a top over 0.1 eV lower in r²SCAN for 11, by up to 1.05 eV (65% of its barrier). In 124 cases, VASP's r²SCAN barrier on the same structures differed by 0.01 eV on average (0.9%).", "conventions": "The reaction energy is the end's less the start's. Each is this route's own local minimum, with the reactants or the products side by side, and their lowest form can lie well under it. Atoms keep their numbers in the clean stack, but for added ones and the site's own H, which follow those, and z runs across the layers. Each near atom is given in one periodic image, so a bond may cross the cell's edge. An IAO charge is an atom's charge in our DFT code's intrinsic atomic orbitals. This thin cell's gap is wider than the bulk's, so it can hold a carrier on atoms that it would leave in a thick layer.", "bonds_in_HSE06": {"broken": ["Al248–H286", "Al252–H286"], "formed": ["O193–H286"]}, "barrier_eV": {"HSE06": 3.12, "HISS": 3.4, "r²SCAN": 3.18}, "reverse_barrier_eV": {"HSE06": 0.35, "HISS": 0.35, "r²SCAN": 0.26}, "reaction_energy_eV": {"HSE06": 2.77, "HISS": 3.05, "r²SCAN": 2.92}, "agreement_of_the_functionals": {"spread_of_the_barrier": "0.28 eV, or 9% of HSE06's barrier", "all_give_the_reaction_energy_one_sign": true}, "paths": {"HSE06": {"distance_along_it_angstrom": [0.0, 0.43, 0.88, 1.2, 1.67, 2.16, 2.59], "uncorrected_energy_eV": [0.0, 0.17, 0.88, 1.88, 3.11, 2.85, 2.76], "lengths_angstrom": {"O193–H286": [2.64, 2.42, 2.05, 1.71, 1.17, 0.99, 0.99], "Al248–H286": [1.91, 1.84, 1.79, 1.77, 1.82, 2.09, 2.27], "Al252–H286": [1.81, 1.82, 1.89, 2.03, 2.33, 2.58, 2.67]}}, "r²SCAN": {"distance_along_it_angstrom": [0.0, 0.43, 0.87, 1.26, 1.71, 2.13, 2.57], "uncorrected_energy_eV": [0.0, 0.18, 0.88, 2.13, 3.17, 3.0, 2.91], "lengths_angstrom": {"O193–H286": [2.64, 2.42, 2.06, 1.66, 1.15, 1.0, 1.0], "Al248–H286": [1.9, 1.83, 1.78, 1.77, 1.83, 2.07, 2.27], "Al252–H286": [1.81, 1.81, 1.88, 2.07, 2.35, 2.56, 2.68]}}}, "hydrogen's_vibrations_in_r²SCAN": {"moving_atoms_with_all_others_held": ["H286"], "harmonic_modes_per_cm": {"start": [755, 922, 1311], "top": ["947i", 990, 1598], "end": [903, 1085, 3036]}, "zero_point_energy_to_add_eV": {"barrier": {"H": -0.025, "D": -0.018}, "reverse_barrier": {"H": -0.151, "D": -0.107}, "reaction_energy": {"H": 0.126, "D": 0.089}}}, "rates": {"about": "Estimates as (kT/h) exp(−barrier/kT), with any zero-point term above, and with no entropy or tunnelling. They are for atoms that already lie as at that end, so the supply of a reactant isn't in them. A barrier under 0.15 eV has none, nor has a path with no top between its ends, or an end that is held or that lies over a dip. The isotope ratio is from the harmonic partition functions of the modes above. An error of 0.1 eV is a factor of 18 at 125 °C, and of 6 at 400 °C.", "forward at 125 °C": {"log10_per_second": {"HSE06": -26.3, "HISS": -29.8, "r²SCAN": -27.0}, "spread_in_decades": 3.5, "rate_over_that_with_D_for_every_moving_H": 1.4}, "forward at 400 °C": {"log10_per_second": {"HSE06": -10.0, "HISS": -12.1, "r²SCAN": -10.5}, "spread_in_decades": 2.1, "rate_over_that_with_D_for_every_moving_H": 1.4}, "reverse at 125 °C": {"log10_per_second": {"HSE06": 10.4, "HISS": 10.4}, "spread_in_decades": 0.0, "rate_over_that_with_D_for_every_moving_H": 3.8}, "reverse at 400 °C": {"log10_per_second": {"HSE06": 11.7, "HISS": 11.7}, "spread_in_decades": 0.0, "rate_over_that_with_D_for_every_moving_H": 2.3}}, "electrons_in_HSE06": {"gap of Al₀.₂₅Ga₀.₇₅N, eV": 3.71, "start": {"iao_charges": {"H286": -0.26, "Al248": 1.26, "Al252": 1.26, "Al173": 1.31, "O193": -0.9}, "localised orbitals over the valence edge of Al₀.₂₅Ga₀.₇₅N": [{"eV": 5.13, "spin": "both", "filling": 0.0, "largest_shares": {"Al248": 0.08, "H286": 0.07, "Al252": 0.04, "O221": 0.04}}]}, "top": {"iao_charges": {"H286": 0.26, "Al248": 0.99, "Al252": 1.03, "Al173": 1.3, "O193": -0.8}, "localised orbitals over the valence edge of Al₀.₂₅Ga₀.₇₅N": [{"eV": 1.46, "spin": "both", "filling": 1.0, "largest_shares": {"H286": 0.25, "Al252": 0.17, "Al248": 0.16, "O193": 0.1}}, {"eV": 5.06, "spin": "both", "filling": 0.0, "largest_shares": {"Al248": 0.11, "H286": 0.05, "O172": 0.04, "O221": 0.04}}]}, "end": {"iao_charges": {"H286": 0.39, "Al248": 0.86, "Al252": 1.0, "Al173": 1.29, "O193": -0.74}, "localised orbitals over the valence edge of Al₀.₂₅Ga₀.₇₅N": [{"eV": 1.56, "spin": "both", "filling": 1.0, "largest_shares": {"Al248": 0.3, "Al252": 0.25, "H286": 0.05, "O221": 0.05}}, {"eV": 5.07, "spin": "both", "filling": 0.0, "largest_shares": {"Al248": 0.11, "Al252": 0.07, "O172": 0.04, "Al192": 0.03}}]}}, "ends_in_HSE06": {"start": [{"atom": "H286", "bonds_angstrom": {"Al252": 1.814, "Al248": 1.914}, "bond_angles_degrees": [157.3]}, {"atom": "Al248", "bonds_angstrom": {"O193": 1.751, "O281": 1.782, "O221": 1.892, "O254": 1.894, "H286": 1.914}}, {"atom": "Al252", "bonds_angstrom": {"O181": 1.804, "H286": 1.814, "O227": 1.822, "O225": 1.826, "O239": 1.91}}, {"atom": "Al173", "bonds_angstrom": {"O265": 1.778, "O201": 1.798, "O221": 1.816, "O172": 1.833, "O243": 2.239}}, {"atom": "O193", "bonds_angstrom": {"Al248": 1.751, "Al244": 1.765, "Al240": 1.849}, "bond_angles_degrees": [105.2, 121.3, 132.7]}], "end": [{"atom": "H286", "bonds_angstrom": {"O193": 0.994}}, {"atom": "Al248", "bonds_angstrom": {"O281": 1.818, "O193": 1.913, "O221": 1.935, "O254": 1.992}, "bond_angles_degrees": [81.8, 87.9, 88.1, 96.4, 100.3, 169.6]}, {"atom": "Al252", "bonds_angstrom": {"O181": 1.865, "O225": 1.871, "O227": 1.909, "O239": 1.967}, "bond_angles_degrees": [77.0, 79.5, 79.7, 87.3, 121.0, 142.2]}, {"atom": "Al173", "bonds_angstrom": {"O265": 1.79, "O201": 1.794, "O221": 1.819, "O172": 1.841, "O243": 2.277}}, {"atom": "O193", "bonds_angstrom": {"H286": 0.994, "Al244": 1.875, "Al248": 1.913, "Al240": 2.053}, "bond_angles_degrees": [93.6, 97.6, 102.1, 109.8, 121.8, 126.8]}]}, "near_atoms_in_HSE06_angstrom": {"start": {"H286": [1.14, 0.83, -0.35], "O193": [-0.36, -0.79, 1.1], "Al248": [1.35, -0.41, 1.1], "O227": [-1.39, 1.09, -1.35], "Al252": [0.29, 1.73, -1.67], "Al244": [-1.8, 0.15, 1.51], "O277": [-1.01, 1.79, 1.37], "O281": [1.85, -1.93, 0.31], "Al240": [-0.95, -2.53, 0.92], "Al182": [-2.02, 2.15, -0.11], "O170": [-0.4, -2.93, -0.76], "O225": [0.18, 0.61, -3.11], "O239": [-0.3, 3.15, -0.53], "O266": [-2.52, -1.67, 1.18], "Al186": [-1.55, 0.22, -2.86], "O254": [1.4, -0.59, 2.98], "O258": [-3.15, 0.88, 0.59], "Al192": [0.12, 3.17, 1.28], "O221": [3.1, 0.3, 1.3], "O282": [0.39, -3.28, 1.91], "O172": [1.98, 3.28, 1.18], "Al173": [3.36, 2.07, 1.03], "O201": [3.59, 2.02, -0.75], "Al220": [0.74, -2.21, 3.6], "Al188": [2.98, 0.13, 3.55], "Al194": [4.32, -1.15, 1.12]}, "top, those over 0.1 Å from the start": {"H286": [0.0, 0.0, 0.0], "O193": [-0.37, -0.69, 0.87], "Al248": [1.46, -0.33, 1.04], "Al252": [0.33, 1.65, -1.61], "O221": [3.2, 0.3, 1.33]}, "end, those over 0.1 Å from the start": {"H286": [-0.61, -0.35, -0.12], "O193": [-0.42, -0.71, 0.79], "Al248": [1.42, -0.21, 0.89], "O227": [-1.29, 0.9, -1.23], "Al252": [0.45, 1.63, -1.56], "Al244": [-1.88, 0.18, 1.57], "Al240": [-1.02, -2.68, 0.88], "O266": [-2.48, -1.68, 1.27], "O254": [1.33, -0.56, 2.85], "O221": [3.23, 0.31, 1.34]}}, "other_routes_in_r²SCAN": ["Its end relaxed to the start's bonds, or most of the way."], "run_times": ["r²SCAN relaxation in our DFT code (285 atoms): 55 s on 16 vCPUs (AMD EPYC).", "r²SCAN single point with a search for lower states in our DFT code, 4 runs (285 atoms): 111 to 1,594 s each on 16 vCPUs (AMD EPYC, Intel Xeon).", "sketches of the reaction's routes from a model of springs: 4 s on 2 vCPUs (AMD EPYC).", "searches for saddles and their ends with a learned potential, and not DFT (285 atoms): 43 s on one shared H100.", "r²SCAN single point in our DFT code, 4 runs (285 atoms): 38 to 196 s each on 16 vCPUs (AMD EPYC, Intel Xeon).", "r²SCAN relaxation of a reaction's end in our DFT code, 4 runs (285 atoms): 60 to 376 s each on 16 vCPUs (AMD EPYC, AMD EPYC 9755, Intel Xeon).", "r²SCAN elastic band in our DFT code (285 atoms): 840 s on 16 vCPUs (Intel Xeon).", "HSE06 relaxation in our DFT code (285 atoms): 322 s on 16 vCPUs (AMD EPYC).", "HSE06 single point with a search for lower states in our DFT code (285 atoms): 36 s on one H200.", "HSE06 relaxation of a reaction's end in our DFT code, 2 runs (285 atoms): 604 to 825 s each on 16 vCPUs (Intel Xeon).", "HSE06 elastic band in our DFT code (285 atoms): 1,918 s on 32 vCPUs (AMD EPYC).", "HSE06 single point with a search for lower states in our DFT code, 3 runs (285 atoms): 36 s each on one H100.", "HISS single point with a search for lower states in our DFT code, 3 runs (285 atoms): 49 to 52 s each on one H100.", "HISS single point with a search for lower states in our DFT code (285 atoms): 59 s on one H200.", "r²SCAN displacements of hydrogen in our DFT code, 3 runs (285 atoms): 155 to 272 s each on 16 vCPUs (AMD EPYC, Intel Xeon)."]}